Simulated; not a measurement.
{"formula": "BaZrSe3", "space_group": "C222_1", "property": "optical response and colour of a metal", "method": {"name": "r²SCAN+rVV10", "program": "dft", "known_error": "In our tests on 21 metals, its reflectance near 633 nm missed the measured one by 4 percentage points in the median, but by 19 to 28 in copper, TiN and AuAl₂, and in an earlier test by 38 in VN."}, "notes": ["The spectrum is that of independent particles, without local fields or spin–orbit coupling. The free electrons' damping isn't calculated, but taken as 0.1 eV. The transitions between bands are smeared by 0.1 eV, and their lifetimes, which would smooth peaks and dips, are left out.", "A reflectance is a flat surface's at normal incidence, and the colour is that of its mirror reflection in daylight. They and ε are means over polarisations. The film is free-standing and has that mean ε, and the sunlight is AM1.5G. The sphere is far smaller than the wavelength, and a value for a range is a mean over photon energy."], "caution": "Some of these results are doubtful; see the notes after them.", "structure": {"cell": {"a": 7.167, "b": 12.399, "c": 6.363}, "sites": [["Ba", "4b", 0, 0.1689, 0.25], ["Zr", "4a", 0.5289, 0, 0], ["Se", "4b", 0, 0.6728, 0.25], ["Se", "8c", 0.2393, 0.0866, 0.7639]], "relaxed_in": "r²SCAN+rVV10", "starting_structure": "a calculated one from the Alexandria database"}, "values": {"unscreened_plasma_energy_of_free_electrons_eV": null, "polarisation_of_plasmon_and_onset": "none, as they are those of the mean ε", "lowest_plasmon_eV": null, "interband_onset_eV": null, "reflectance_percent": {"450 nm": 33, "550 nm": 31, "633 nm": 28, "650 nm": 27}, "permittivity_at_633_nm": {"ε1": 10, "ε2": 2.5}, "interband_ε2": {"0.5 eV": 2.4, "0.75 eV": 2.7, "1 eV": 11, "1.25 eV": 5.3, "1.5 eV": 2.3, "2 eV": 2.7, "3 eV": 6.2, "5 eV": 7.9}, "colour_CIELAB": {"L*": 63, "a*": -4, "b*": -2, "C*": 5}, "sunlight_absorbed_by_an_opaque_piece_percent": 71, "daylight_through_a_10_nm_film_percent": 55, "width_of_hyperbolic_range_eV": 0.0, "absorption_of_a_small_sphere_in_water_um2_per_um3": {"400 to 700 nm": 8.6, "700 to 1350 nm": 4.2}, "mean_interband_ε2_from_800_to_2500_nm": 5.1}, "ground_state": {"method": "r²SCAN+rVV10", "program": "dft", "energy_above_hull_meV_per_atom": 74, "magnetic_order": "none"}, "notes_on_the_results": {"notes": ["In this method it is a semimetal, whose few free carriers depend on how the Fermi level is smeared. Their plasma energy comes out about 0.4 eV (0.3 along a, 0.4 along b and 0.3 along c), which is too rough to count as a value, and the plasmon gets none either.", "Up to 8 eV, the mean ε₂ of the transitions between bands has local peaks of 11 at 1.0 eV, 8.7 at 2.7 eV, 10 at 4.5 eV and 8.4 at 5.9 eV. It is already over 1 at 0.3 eV, the lowest energy that is looked at, so no onset is given.", "At 633 nm, depending on the polarisation, it reflects 29% along a, 31% along b and 23% along c, a contrast of 7 points by the unrounded values.", "Between 0.5 and 5 eV, a small sphere of it in water absorbs with its most prominent peak at 1.36 eV, where its cross-section for each volume is 7.2 μm² per μm³ and ε is 0.34 + 6.1i for the polarisation that absorbs most. By 5 eV that cross-section has risen further, to 46. The sphere's plasmon needs ε₁ near −3.5 and a small ε₂.", "From 6.17 eV to 7.16 eV, ε₁ is negative for one polarisation and positive for another, and that is the widest of several such stretches. But to count as hyperbolic it has to be larger in size than ε₂ in both, and no such range is 0.05 eV wide. Within that stretch it comes nearest at 6.52 eV, where ε is −1.9 + 6.9i along a, −1.7 + 6.7i along b and 1.4 + 5.1i along c.", "The remaining notes are on the crystal's structure and ground state.", "The crystal lies 74 meV per atom above another structure of this formula, one from the Materials Project in space group Pnma.", "The ground state's bands, in r²SCAN+rVV10, touch or overlap only slightly, and that functional can close a real gap."]}, "run_times": {"this_property": ["r²SCAN+rVV10 single point with independent-particle optics (10 atoms, 216 k-points, 167 bands, k·p interpolation between the k-points): 3.3 min on 4 vCPUs (Intel Xeon)."]}}